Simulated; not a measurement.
{"formula": "Rb2Zn2AsP", "space_group": "P-6m2", "property": "point defect", "of": {"defect": "O on As's site"}, "method": {"name": "r²SCAN+rVV10 supercell at one k-point, searched from several starting structures in PBEsol, corrected for its size, and set against HSE06's band edges", "program": "VASP 6.6.1, with our DFT code for the band edges and the permittivity, and pydefect 0.10.1 for the correction"}, "notes": ["Charges from +1 to −1 were calculated, in a supercell of 54 atoms whose images lie 10.8 Å apart. There, at one mean-value k-point, away from Γ, VASP relaxed twelve defect structures with PBEsol, and then, with r²SCAN+rVV10, the best at each charge that the defect held. A relaxation stops, often at its first step in the second functional, once it is predicted to gain under 4 meV more in the first or 8 meV in the second, and that gain is counted. One that runs out of steps may have up to 50 meV left. The size correction (after Kumagai and Oba) uses a static permittivity of 6.7 to 13.0 by axis.", "O₂ is taken as no richer than at 1000 K and 1 bar, and all else is at 0 K.", "Only the nearest neighbours are listed, so longer bonds may be left out."], "caution": "The crystal's structure or ground state is in some doubt; see the notes after the results.", "values": {"host_band_gap_eV": 1.18, "stable_charges": [1, -1], "further_charges_may_be_stable": true, "transition_levels": [{"charges": "+1/-1", "above_valence_band_eV": 1.0, "below_conduction_band_eV": 0.18}], "formation_energy_with_fermi_level_at_valence_band_top_eV": {"+1": 1.87, "0": 2.93, "-1": 3.86}, "formation_energy_with_fermi_level_in_mid_gap_eV": 2.46, "growth_for_these_energies": {"favours_the_defect": "most", "chemical_potentials_from_elements_at_0_K_eV": {"O": -4.29, "As": -1.38}, "in_equilibrium_with": ["the phases into which the crystal would decompose, in its place", "solid RbZnAs (structure by analogy)", "solid RbZnP (structure by analogy)", "solid RbZn₁₃ from the Materials Project", "solid Rb₄ZnAs₂ (structure by analogy)", "solid Rb₃PO₄ from the Materials Project"]}, "capture_of_a_carrier": {"charge_before": -1, "captures": "hole", "zero_phonon_line_eV": 0.93, "relaxation_energy_eV": 0.44, "mean_phonon_energy_meV": 22, "huang_rhys_factor": 20.3, "classical_barrier_to_nonradiative_capture_eV": 0.13, "emission_peak_if_radiative_eV": 0.48, "emission_width_at_300_K_eV": 0.37}}, "structure": {"cell": {"a": 4.144, "c": 10.777}, "sites": [["Rb", "2g", 0, 0, 0.2472], ["Zn", "1c", "1/3", "2/3", 0], ["Zn", "1f", "2/3", "1/3", 0.5], ["As", "1d", "1/3", "2/3", 0.5], ["P", "1e", "2/3", "1/3", 0]], "relaxed_in": "r²SCAN+rVV10", "starting_structure": "a calculated one from the Open Quantum Materials Database"}, "ground_state": {"method": "r²SCAN+rVV10", "program": "our DFT code", "energy_above_hull_meV_per_atom": 7, "magnetic_order": "none"}, "notes_on_the_results": {"notes": ["Aligned by the mean electrostatic potential, HSE06's valence-band top lies 0.23 eV below r²SCAN+rVV10's, and its conduction-band bottom 0.14 eV above r²SCAN+rVV10's, whose gap is 0.81 eV with the supercell's settings. Unless it is said below, a deep level stays put while those edges move, so its depth changes by that edge's shift.", "The level (+1/−1) takes more than one electron at once, but there the charge 0 lies 0.07 eV higher, so near that a negative U isn't shown.", "At a charge of +1, it has 3 Zn at 2.05 to 2.08 Å, where As had 3 Zn at 2.39 Å. At a charge of −1, it has 3 Zn at 2.02 to 2.17 Å and 3 Rb at 2.87 to 2.96 Å, where As had 3 Zn at 2.39 Å, and lies 1.0 Å off the site.", "These energies put the crystal 7 meV per atom above its competing phases of other formulas, which is within the functional's error, so it is taken as level with them, which narrows the chemical potentials' range or fixes them.", "At a charge of −1 the defect can capture a hole from the valence-band top, which frees 0.93 eV. The atoms then move, by 6.2 amu^½ Å in mass-weighted distance, and give 0.44 eV to phonons, so the emission peaks at 0.48 eV. Of that relaxation, 0.08 eV is the correction for the cell's size, mostly for the ions' polarisation beyond it. The motion and its forces are only those within the cell. By the forces that set off that motion, the phonons' mean energy is 22 meV, and so the Huang–Rhys factor is 20. That makes the band 0.23 eV wide at half its height in the cold, and 0.37 eV at 300 K. The two states' parabolas cross 0.13 eV up, which is the classical barrier to capture without light. Any error in HSE06's gap passes into these energies. This capture is at the level (0/−1), 0.93 eV above the valence-band top and 0.25 eV below the conduction-band bottom. That isn't among the levels above, since the state at a charge of 0 misses being stable by 0.07 eV where it comes nearest. In that state, with one unpaired electron and 44% of the atoms' spin on three Zn, one O and three As, it has 3 Zn at 2.01 to 2.07 Å, where As had 3 Zn at 2.39 Å. Stiff modes rule the phonons' mean energy, so the Huang–Rhys factor is a lower bound. In our tests in GaN, this method's emission peaks were 0.15 to 0.9 eV too low.", "The remaining notes are on the crystal's structure and ground state.", "At its size, the gap in r²SCAN+rVV10 is typically 20 to 40% too narrow, by our tests, and can be under half the real one."], "on_the_method": {"known_error": "Twenty donors' levels were 0.15 eV from measured ones on average, but the seven deeper than 0.1 eV were 0.4 off and the worst 1.4; formation energies were 0.5 eV off for Schottky and Frenkel pairs, nearly all in halides, and a like calculation of neutral oxygen vacancies was 0.8 eV off."}}, "run_times": {"this_property": ["Our DFT code, r²SCAN single point, 2 runs (6 atoms): 12 s (324 k-points) and 13 s (108 k-points) on 4 vCPUs (Intel Xeon).", "Our DFT code, r²SCAN single point with band energies, 3 runs (6 atoms): from 11 s (192 k-points, bands at 3 k-points) to 33 s (192 k-points, bands at 87 k-points) on 4 vCPUs (Intel Xeon), summing to 56 s.", "Our DFT code, HSE06 single point with band energies (6 atoms, 147 k-points, bands at 1 k-point): 38 s on 16 vCPUs (Intel Xeon).", "Our DFT code, r²SCAN DFPT Γ-point phonons, permittivity and Born charges with their ground state (6 atoms, 192 k-points, 3,200-point k-mesh for the density and further k-points of its own for the field's response): 1.7 min on 16 vCPUs (Intel Xeon).", "pydefect, finite-size charge corrections, 12 runs: 2 to 3 s each on 4 vCPUs (AMD EPYC), summing to 28 s.", "Its runs, timed or not, include those on the perfect crystal, and any on an element, but not those behind its hull of competing phases."]}}